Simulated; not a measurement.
{"formula": "La2Mg16Zn", "space_group": "R3m", "property": "Bader charges", "method": {"name": "r²SCAN, with Bader's analysis of the density", "program": "our DFT code", "known_error": "In our tests on over 100 crystals, our DFT code's and VASP's mean charges of an element differed by 0.01 e in the median, and by about 0.3 e at most, in perchlorates, where our DFT code's match a calculation with all the electrons."}, "notes": ["A Bader charge is not an oxidation state: in a salt it's usually smaller, and in an alloy it also counts how the atoms share the space.", "Our own script averages the atoms' charges, and gives any maximum of the density on a bond between two like atoms of a non-metal or metalloid to those atoms.", "Electrons between the atoms, as in an electride, count as an atom's unless the density has a maximum there."], "caution": "Some of these results are doubtful; see the notes after them.", "structure": {"cell": {"a": 10.252, "c": 15.163}, "sites": [["La", "3a", 0, 0, 0], ["La", "3a", 0, 0, 0.3422], ["Mg", "3a", 0, 0, 0.586], ["Mg", "9b", 0.165, 0.835, 0.1584], ["Mg", "9b", 0.17, 0.83, 0.5051], ["Mg", "9b", 0.1687, 0.8313, 0.8516], ["Mg", "18c", 0.0002, 0.2984, 0.672], ["Zn", "3a", 0, 0, 0.7791]], "relaxed_in": "r²SCAN", "starting_structure": "a calculated one from the Alexandria database"}, "values": {"mean_charges_e": {"La": 1.14, "Mg": null, "Zn": -1.76}, "mean_basin_volumes_Å3": {"La": 30.5, "Mg": 14.8, "Zn": 36.6}, "electrons_outside_the_atoms_per_formula_unit": null}, "ground_state": {"method": "r²SCAN", "program": "our DFT code", "energy_above_hull_meV_per_atom": 24, "magnetic_order": "none"}, "notes_on_the_results": {"notes": ["The density has maxima away from the nuclei, whose 12.92 electrons per formula unit belong to no atom.", "Some are so faint that a small change of the density could remove them. Mg has +0.77 e with them and about −0.03 without, so its charge is not settled.", "The basins leave out 27% of the cell, where the density is under 0.001 electrons per bohr³ or belongs to no atom."]}, "run_times": {"this_property": ["Our DFT code, r²SCAN single point with Bader charges (19 atoms, 200 k-points): 41 s on 16 vCPUs (AMD EPYC)."]}}